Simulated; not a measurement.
{"formula": "Fe2Ni6Au", "space_group": "C2/m", "property": "plasma frequency and Fermi velocity", "method": {"name": "r²SCAN", "program": "The DFT code and BoltzTraP2 26.3.1", "known_error": "In our tests on 28 metals, its plasma frequencies missed the measured ones by 13% in the median and were mostly too high, most of all in the magnets Fe and FeSn, at 1.7 and 2.6 times the measured."}, "notes": ["BoltzTraP2 interpolated the bands from 4450 irreducible k-points. The sums over the Fermi surface are at 300 K, without spin–orbit coupling. The plasma frequency is Drude's, unscreened. All electrons are taken to have one mean free path λ, which isn't calculated. Correlations that make electrons heavier are left out.", "These are the figures of the magnetic order that is given, and can change much with that order.", "The remaining notes are on the crystal's structure and ground state.", "r²SCAN puts the magnetic metals Cr, Fe and Co too low in energy beside many of their compounds, so one that has been made can seem unstable, most of all where that element is among its competing phases.", "r²SCAN can give a metal moments that are too large, or that the real one lacks, and can choose the wrong order."], "structure": {"cell": {"a": 7.995, "b": 3.592, "c": 7.65, "beta": 107.65}, "sites": [["Fe", "4i", 0.3196, 0, 0.762], ["Ni", "4i", 0.0037, 0, 0.344], ["Ni", "4i", 0.3358, 0, 0.4496], ["Ni", "4i", 0.3365, 0, 0.126], ["Au", "2a", 0, 0, 0]], "relaxed_in": "r²SCAN", "starting_structure": "a calculated one from the Alexandria database"}, "values": {"plasma_frequency_eV": 5.59, "rms_fermi_velocity_1e5_m_per_s": 4.34, "resistivity_times_mean_free_path_1e-16_ohm_m2": 10.3, "lowest_plasma_frequency_eV": 5.43, "highest_plasma_frequency_eV": 5.76, "resistivity_times_mean_free_path_along_best_axis_1e-16_ohm_m2": 9.76, "resistivity_times_mean_free_path_along_worst_axis_1e-16_ohm_m2": 11.0, "spin_polarisation_of_current_percent": 79}, "ground_state": {"method": "r²SCAN", "program": "dft", "energy_above_hull_meV_per_atom": 93, "magnetic_order": "ferromagnetic"}, "notes_on_the_results": {"notes": ["The plasma frequency is 5.76 eV at 10° from [10−1], 5.58 at 8° from [101] and 5.43 along b, with a root mean square of 5.59.", "The resistivity times λ is 9.76 × 10⁻¹⁶ Ω m² at 4° from [10−1], 10.3 along b and 11.0 at 7° from [101], with a harmonic mean of 10.3.", "The mean plasma frequency is 5.28 eV for the majority spin and 1.83 eV for the minority spin, which add in squares. In these sums the two spins have 0.14 and 0.60 states per eV and atom, with root-mean-square velocities of 9.38 and 1.58 × 10⁵ m/s. With one relaxation time, the current's spin polarisation is 79%, in favour of the majority spin."]}, "run_times": {"this_property": ["r²SCAN single point with band energies, 21 runs (9 atoms, 960 k-points, spin-polarised): from 38 s (bands at 209 k-points) to 69 s (bands at 404 k-points) on 16 vCPUs (Intel Xeon), summing to 18 min.", "BoltzTraP2, band interpolation and Boltzmann transport, 3 runs (9 atoms, 14 bands): from 32 s (209 irreducible k-points) to 35 s (1,566 irreducible k-points) on 4 vCPUs (AMD EPYC), summing to 99 s.", "BoltzTraP2, band interpolation and Boltzmann transport (9 atoms, 14 bands, 4,450 irreducible k-points): 1.7 min on 32 vCPUs (AMD EPYC).", "Together these used 5.8 vCPU-hours."]}}